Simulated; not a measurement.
{"formula": "Na2Hg3S4", "space_group": "Pbca", "property": "spin–orbit splittings at the band edges", "method": {"name": "r²SCAN with spin–orbit coupling", "program": "dft", "known_error": "In our tests on 11 semiconductors with no atom heavier than tellurium, r²SCAN's split-off energies were typically 5% under the measured ones (in Carrier and Wei, arXiv:cond-mat/0403409), while its gaps are usually too narrow, and its spin splittings have had only one test against measurement (Sakano et al., arXiv:1205.3005)."}, "notes": ["The bands, and so the gap, were made self-consistent with spin–orbit coupling, with no atom moved.", "The crystal has an inversion, which with time reversal keeps every level twofold, so no band's spins are split.", "Coordinates of k are in the reciprocal axes of the conventional cell.", "The remaining notes are on the crystal's structure and ground state.", "The gap in r²SCAN is typically 20 to 30% too narrow, by our tests."], "structure": {"cell": {"a": 7.444, "b": 14.014, "c": 8.293}, "sites": [["Na", "8c", 0.0664, 0.108, 0.3813], ["Hg", "4a", 0, 0, 0], ["Hg", "8c", 0.2325, 0.6917, 0.7273], ["S", "8c", 0.0104, 0.7317, 0.3984], ["S", "8c", 0.2372, 0.0154, 0.6554]], "relaxed_in": "r²SCAN", "starting_structure": "a calculated one from the Materials Project"}, "values": {"r²SCAN_gap_without_the_coupling_eV": 1.66, "r²SCAN_gap_with_the_coupling_eV": 1.67, "valence_top_at": "near k = (0, 0, 0.33)", "conduction_bottom_at": "Γ", "valence_spin_splitting_meV": 0, "valence_spin_splitting_coefficient_α_eV_Å": 0, "conduction_spin_splitting_meV": 0, "conduction_spin_splitting_coefficient_α_eV_Å": 0}, "ground_state": {"method": "r²SCAN", "program": "dft", "energy_above_hull_meV_per_atom": 0, "magnetic_order": "none"}, "notes_on_the_results": {"notes": ["Without the coupling, neither edge is a threefold level that lies clear of the other bands, so no split-off energy is given."]}, "run_times": {"this_property": ["r²SCAN+SOC single point with band energies (36 atoms, 18 k-points, with a search for the band edges over many further k-points): 50 s on 16 vCPUs (AMD EPYC)."]}}